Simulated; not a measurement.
{"material": "amorphous Hf₆₅Ta₃₅ oxide", "nominal_atomic_percent": {"Hf": 20.47, "O": 68.5, "Ta": 11.02}, "how_its_cells_were_made": "The learned potential PET-MAD-S 1.6 cooled 6 melts of about 100 atoms (starting temperature 4400 to 4500 K) at 96 to 99 K/ps, with its pressure corrected to DFT's, to 45% of their starting temperature, and then to 300 K in a few ps. VASP, in r²SCAN+rVV10 without spin, then relaxed each glass's atoms and volume at 0 K. Springs kept the hot anions from pairing. So fast a quench leaves more disorder than a real glass has, and the composition may really crystallise or unmix.", "cell": "Number 3 of 6. One cell's values scatter about the glass's.", "atoms_in_the_cell": {"Hf": 20, "O": 70, "Ta": 12}, "structure": {"method": "A learned potential's quench, last relaxed in r²SCAN+rVV10 by our DFT code.", "cubic_cell_side_angstrom": 10.764, "positions_angstrom": {"Hf": [[8.2, 4.87, 2.72], [2.85, 5.85, 2.48], [5.09, 1.26, 8.33], [8.01, 0.56, 0.96], [5.01, 6.56, 0.35], [2.99, 9.49, 9.17], [5.39, 4.29, 7.7], [2.87, 1.56, 6.09], [0.86, 6.29, 10.47], [8.7, 5.53, 8.64], [5.68, 8.82, 2.68], [3.13, 3.73, 10.72], [8.19, 7.66, 0.69], [2.56, 5.64, 5.75], [6.56, 3.7, 0.45], [5.16, 7.27, 8.07], [5.11, 9.37, 5.96], [0.01, 7.09, 3.17], [5.08, 3.47, 4.27], [8.12, 9.49, 8.55]], "O": [[9.13, 6.57, 2.13], [2.93, 0.79, 8.23], [3.77, 5.03, 4.19], [1.58, 0.42, 2.46], [5.23, 5.6, 9.34], [3.93, 8.69, 4.4], [8.9, 5.25, 6.49], [7.1, 0.57, 8.61], [10.53, 8.18, 0.57], [8.48, 0.01, 5.6], [8.78, 1.84, 10.21], [9.59, 8.66, 7.49], [7.85, 8.79, 2.54], [6.15, 4.5, 5.67], [7.3, 3.91, 9.25], [8.94, 2.5, 6.35], [3.01, 9.88, 0.51], [8.49, 3.44, 1.22], [1.72, 7.8, 9.3], [3.25, 2.23, 4.06], [6.49, 2.53, 7.43], [9.7, 5.24, 10.57], [8.17, 9.69, 10.58], [1.75, 6.45, 4.04], [2.92, 5.94, 0.27], [5.64, 7.31, 5.85], [3.4, 1.89, 0.85], [4.7, 0.5, 6.48], [7.06, 5.74, 0.84], [9.96, 5.38, 4.12], [0.26, 2.73, 1.49], [1.29, 9.76, 7.65], [0.99, 4.51, 6.17], [6.13, 1.73, 0.3], [8.69, 3.33, 4.07], [8.3, 0.65, 3.1], [6.98, 6.06, 3.76], [4.74, 4.48, 0.9], [8.14, 7.4, 9.42], [9.65, 3.57, 8.6], [10.02, 0.05, 1.24], [2.16, 10.66, 5.11], [0.51, 2.79, 4.23], [6.43, 9.54, 4.43], [2.48, 3.88, 2.05], [4.36, 7.19, 2.24], [1.47, 7.25, 6.31], [10.6, 6.36, 8.54], [0.92, 6.08, 1.72], [6.23, 8.1, 0.83], [4.16, 10.42, 2.67], [10.27, 8.95, 3.88], [6.18, 1.78, 4.71], [3.82, 8.71, 7.4], [4.79, 10.6, 9.73], [1.05, 10.29, 9.95], [1.04, 1.88, 6.82], [4.4, 3.06, 9.17], [4.0, 3.2, 6.43], [1.57, 8.58, 2.47], [9.57, 0.54, 8.15], [0.63, 1.99, 9.75], [6.2, 10.51, 1.59], [6.84, 5.97, 7.61], [4.37, 7.99, 9.76], [3.96, 5.8, 7.19], [8.32, 7.79, 5.29], [6.34, 3.69, 2.71], [1.23, 4.29, 10.19], [6.45, 8.94, 7.6]], "Ta": [[7.16, 6.26, 5.61], [4.51, 0.39, 0.79], [8.49, 9.36, 4.28], [10.17, 3.3, 10.64], [1.61, 2.35, 2.83], [7.97, 1.63, 4.68], [10.08, 4.02, 5.48], [2.6, 9.77, 3.57], [0.73, 9.82, 0.96], [0.55, 7.98, 7.71], [0.7, 0.81, 8.33], [8.25, 2.19, 8.26]]}}, "density": {"method": "The volume that VASP's r²SCAN+rVV10 gave after the learned potential's quench.", "known_error": "It was 4% from the measured density (root mean square) in 45 oxide glasses and dense films.", "g_per_cm3": 9.13}, "thermal_conductivity": {"method": "Calculated by the harmonic theory of Allen and Feldman, in r²SCAN+rVV10 without spin, by our plane-wave PAW DFT code. That relaxed the cell's atoms again at its volume, to 0.003 eV/Å, and found its force constants by perturbation theory, at 500 eV and Γ. They were interpolated to 4×4×4 wavevectors, with the long-ranged forces of the Born charges. A mode's diffusivity sums its couplings to the others by the heat flux, and we gave that sum's delta function a Gaussian's standard deviation of 1.1 meV, which is four spacings of the lower half of the modes. The modes have Bose–Einstein statistics, and the structure is frozen at every temperature. Anharmonicity, the long free paths of sound waves, any electrons' heat and a film's interfaces are left out.", "known_error": "It usually reads low, and it failed its check on films. For about 55 bulk oxide glasses at room temperature, it gave a median 0.8 of the measured value, and 0.65 to 1.1 for eight in ten. About a quarter of those were measured as diffusivities, which we multiplied by our own heat capacities. For 19 oxide and nitride films the median was 0.8 too, but that range was 0.5 to 1.6, and it predicted the changes between one laboratory's films no better than assuming none. In–Zn and In–Ga–Zn oxides read 0.45 to 0.75, and no oxide of Hf or Zr could be checked. Other temperatures are nearly unchecked, and the cold values can be much lower still, as Si₃N₄'s was at 100 K.", "at_300_k_w_per_m_k": 0.841, "along_x_y_and_z_at_300_k_w_per_m_k": [0.846, 0.853, 0.823], "by_temperature_w_per_m_k": {"100 K": 0.404, "150 K": 0.563, "200 K": 0.685, "250 K": 0.775, "300 K": 0.841, "400 K": 0.925, "500 K": 0.972, "600 K": 1.0}}, "dielectric_response": {"method": "Perturbation theory in r²SCAN+rVV10 by our DFT code, on a shifted 2×2×2 mesh, with the ions' part from the harmonic modes at Γ. One soft mode can dominate that part in a cell.", "known_error": "These weren't themselves checked against measurements. In 356 oxide cells both constants were a median 2% above those of a method in VASP, whose static constant erred by about 25% against measured oxides. That one was 1.6 to 1.8 times too high for five of nine films with much La or Zr, and only 0.4 to 0.6 of the four highest measured constants, those of Nb₂O₅, SrTa₂O₆, LaLuO₃ and a bismuth borate.", "electronic_dielectric_constant": 4.58, "static_dielectric_constant": 21.9, "mean_born_charges_e": {"Hf": 5.19, "O": -2.51, "Ta": 6.01}}, "run_times": ["r²SCAN+rVV10 relaxation, perturbation theory with a field and Allen–Feldman sums in our DFT code (102 atoms): 950 s on 16 vCPUs (AMD EPYC)."]}